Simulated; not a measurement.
{"formula": "BiCuP2Se6", "space_group": "R-3", "property": "band gap under pressure", "method": {"name": "r²SCAN+rVV10, from cells of slightly less and more volume with the shape and atoms relaxed, at 0 K", "program": "dft", "known_error": "In our tests of r²SCAN on nine mostly stiff crystals without moments, the gap's dE/d ln V was on average 1.0 eV from the measured one and its dE/dP 7 meV per GPa, though a soft crystal's error per GPa can be many times that."}, "notes": ["Its molecules, chains or layers are only weakly bound to one another, so the modulus, and any slope per GPa, is rough.", "The slopes leave out spin–orbit coupling, which can change them.", "The remaining notes are on the crystal's structure and ground state.", "r²SCAN+rVV10 puts Cu's and Ag's filled d levels too high, so such a compound's gap is typically 0.6 to 1.1 eV too narrow, and can close.", "With spin–orbit coupling a gap in r²SCAN+rVV10 is usually too narrow, so it needn't be nearer the real one than the gap without."], "caution": "Some of these results are doubtful; see the notes after them.", "values": {"gap_slope_with_pressure_meV_per_GPa": -2.1, "gap_slope_with_log_volume_eV": 0.05, "least_direct_gap_slope_with_log_volume_eV": -0.88, "hydrostatic_bulk_modulus_GPa": 23.7}, "structure": {"cell": {"a": 6.569, "c": 40.469}, "sites": [["Bi", "6c", 0, 0, 0.0909], ["Cu", "6c", 0, 0, 0.3837], ["P", "6c", 0, 0, 0.2205], ["P", "6c", 0, 0, 0.2765], ["Se", "18f", 0.0059, 0.3544, 0.3723], ["Se", "18f", 0.0093, 0.6245, 0.1272]], "relaxed_in": "r²SCAN+rVV10", "starting_structure": "a calculated one from the Open Quantum Materials Database"}, "ground_state": {"method": "r²SCAN+rVV10", "program": "dft", "energy_above_hull_meV_per_atom": 5, "band_gap_eV": 1.45, "band_gap_with_spin_orbit_eV": 1.21, "magnetic_order": "none"}, "notes_on_the_results": {"notes": ["With 2% less and more volume (steps of 0.02 in ln V), and the shape and atoms relaxed, the pressure changes by +0.52 and −0.43 GPa, which is a bulk modulus of 23.7 GPa. Each 1% of volume changes a by 0.15% and c by 0.71%.", "The r²SCAN+rVV10 gap changes by 0 meV when squeezed and by +2 meV when stretched, so dE/d ln V is 0.05 eV and dE/dP is −2.1 meV per GPa. The two sides differ, so that slope is rough.", "The least direct gap changes by +20 meV when squeezed and by −15 meV when stretched, so its dE/d ln V is −0.88 eV and its dE/dP is 36.9 meV per GPa.", "A slope of under 1 eV in the volume is within the method's error, so even its sign is unsure.", "The remaining notes are on the crystal's structure and ground state.", "The ground state's band edges weren't searched for again with spin–orbit coupling, so its gap with that may be too wide."]}, "run_times": {"this_property": ["r²SCAN+rVV10 relaxation in a fixed cell, 5 runs (20 atoms, 98 k-points): from 14 s (1 step) to 38 s (6 steps) on 16 vCPUs (AMD EPYC), summing to 2.2 min.", "r²SCAN+rVV10 single point with band energies, 3 runs (20 atoms, 25 k-points, bands at 35 k-points): 10 to 12 s each on 16 vCPUs (AMD EPYC), summing to 34 s.", "Together these used 45 vCPU-minutes."]}}